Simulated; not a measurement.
{"formula": "In12Ga4Ir2O15", "space_group": "Pnn2", "property": "spontaneous polarisation and its reversal", "method": {"name": "r²SCAN, by the Berry phase along a path from a relaxed non-polar structure, at 0 K", "program": "The DFT code, with our own scripts for that structure, the path, the branch and the barrier", "known_error": "In our tests on 22 ferroelectric phases, the polarisation at 0 K was typically 28% from the one measured at finite temperature and usually too high, by half or more in all five with barriers under 5 meV per atom. At worst it was 6.6 times the measured one in SrBi₂Ta₂O₉ and 3.5 times in Sn₂P₂S₆, or 1.9 and 2.3 times other published values, which we took up only after seeing those misses. No measurement tests the barrier or the field."}, "notes": ["The polarisation is the change from the reference, a non-polar structure halfway to the reversed crystal, on the one branch that the Berry phase follows over 7 points of a path from there to the crystal, which are interpolated and not relaxed. It is the charge that this route carries, and one that moves other atoms, or turns whole molecules, can give another size or the opposite sign.", "The reference was relaxed with its symmetry held, and is given with its own axes, origin and order of sites.", "The shifts of the crystal's sites run from the reference to the crystal, and are measured from the mean of the O atoms.", "The reference is the top of the path. Another route could be easier.", "The ideal field comes from the path's steepest slope of the energy against the polarisation, with the whole crystal turning over at once. Real crystals switch at far lower fields, by moving the walls between domains, if they don't break down first.", "References were sought only in the crystal's primitive cell. An antipolar order that needs a larger cell wasn't tried, and could lie far lower, even below the crystal.", "The values leave out spin–orbit coupling.", "The remaining notes are on the crystal's structure and ground state.", "The gap of an oxide of Zn, Cd, In or tetravalent Sn in r²SCAN is often half the real one."], "structure": {"cell": {"a": 6.834, "b": 19.623, "c": 7.488}, "sites": [["In", "2a", 0, 0, 0], ["In", "2b", 0, 0.5, 0.4584], ["In", "4c", 0.0248, 0.1341, 0.2451], ["In", "4c", 0.0246, 0.3783, 0.7654], ["In", "4c", 0.0363, 0.1264, 0.7491], ["In", "4c", 0.0424, 0.3684, 0.2227], ["In", "4c", 0.2329, 0.7569, 0.9957], ["Ga", "4c", 0.224, 0.751, 0.4931], ["Ga", "4c", 0.2434, 0.5142, 1.0191], ["Ir", "4c", 0.2315, 0.8922, 0.9971], ["O", "2a", 0, 0, 0.5779], ["O", "4c", 0.0042, 0.8108, 0.5001], ["O", "4c", 0.0421, 0.3011, 0.9892], ["O", "4c", 0.1126, 0.4349, 0.9991], ["O", "4c", 0.2037, 0.5647, 0.2314], ["O", "4c", 0.2222, 0.7046, 0.2784], ["O", "4c", 0.2295, 0.7049, 0.7072], ["O", "4c", 0.2451, 0.5716, 0.8237]], "relaxed_in": "r²SCAN", "starting_structure": "a calculated one from the Materials Project"}, "values": {"spontaneous_polarisation_μC_per_cm2": 9.1, "switching_barrier_upper_bound_meV_per_atom": 2.6, "polar_well_depth_upper_bound_meV_per_atom": -10.0, "ideal_switching_field_upper_bound_MV_per_cm": 4.6, "its_components_along_the_axes_μC_per_cm2": {"c": -9.1}, "quanta_between_branches_μC_per_cm2": {"c": 11.9}, "shifts_along_the_polarisation_Å": {"In1": 0.07, "In2": 0.38, "In3": 0.09, "In4": 0.11, "In5": 0.09, "In6": 0.11, "In7": 0.1, "Ga1": 0.12, "Ga2": -0.08, "Ir": 0.09, "O1": -0.52, "O2": 0.07, "O3": 0.15, "O4": 0.07, "O5": -0.11, "O6": 0.12, "O7": 0.12, "O8": -0.17}, "reference_band_gap_eV": 1.92, "reference_energy_above_the_crystal_meV_per_atom": 2.6, "reference_structure": {"space_group": "Pnnm", "cell": {"a": 6.85, "b": 19.64, "c": 7.475}, "sites": [["In", "2a", 0, 0, 0], ["In", "2d", 0, 0.5, 0.5], ["In", "4g", 0.234, 0.2427, 0], ["In", "8h", 0.0291, 0.8695, 0.2486], ["In", "8h", 0.0318, 0.6267, 0.2289], ["Ga", "4g", 0.2395, 0.4848, 0], ["Ga", "4g", 0.2744, 0.7484, 0], ["Ir", "4g", 0.2328, 0.1074, 0], ["O", "2b", 0, 0, 0.5], ["O", "4g", 0.0403, 0.6988, 0], ["O", "4g", 0.1043, 0.5641, 0], ["O", "4g", 0.4951, 0.6892, 0], ["O", "8h", 0.2275, 0.4318, 0.208], ["O", "8h", 0.2279, 0.2945, 0.2853]]}}, "ground_state": {"method": "r²SCAN", "program": "dft", "energy_above_hull_meV_per_atom": 0, "magnetic_order": "none"}, "notes_on_the_results": {"notes": ["The path has a gap at every point that was calculated.", "Another reference, in space group P2/c, lies 10.0 meV per atom below the crystal, so the crystal is at best metastable, and its polar well's depth is negative by at least that much. Its unrelaxed path's barrier is 3.3 meV per atom from the crystal's side and 13.3 from that lower structure's. It gives the same polarisation."]}, "run_times": {"this_property": ["r²SCAN relaxation, 2 runs (66 atoms, 12 k-points): 43 s (6 steps) and 58 s (8 steps) on 16 vCPUs (Intel Xeon).", "r²SCAN single point, 2 runs (66 atoms): 54 s (42 k-points) and 91 s (36 k-points) on 16 vCPUs.", "r²SCAN single point with band energies, 6 runs (66 atoms, 12 k-points): from 25 s (bands at 10 k-points) to 60 s (bands at 21 k-points) on 16 vCPUs (Intel Xeon), summing to 4.7 min.", "r²SCAN single point with Berry-phase polarisation, 14 runs (66 atoms, 32 k-points): 32 s to 2.9 min each on 16 vCPUs, summing to 18 min.", "Together these used 7.3 vCPU-hours."]}}